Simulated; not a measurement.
{"material": "amorphous SiO₂/largely crystalline HfO₂ with an oxide layer of 50% Sm and 50% Sr", "family": "dipole layers between amorphous silica and largely crystalline hafnia", "design": {"dopant": "Sm", "codopant": "Sr", "share": 50}, "added_cations_1e14_per_cm2": {"Sm": 3.63, "Sr": 3.63}, "method": "Learned potentials made this structure. NEP89 quenched the two films, and PET-MAD relaxed them, and then, with every mass set to 25 u, melted the middle of the stack at 5000 K, held it at 3200 K for 4.5 ps, cooled it to 1400 K in 9 ps and then to 100 K, and relaxed it. r²SCAN in our DFT code at 500 eV (PAW, Γ point, dipole correction) then relaxed it for up to 12 steps, towards 0.12 eV/Å. Atoms tagged 0 stayed where the potentials put them, and those tagged 2 moved as one body. The undoped stacks' and crystalline oxides' values were calculated beforehand in our DFT code, with the same PAW files. A threshold shift is the vacuum step of a blank, which is the same stack with a layer of HfO₂, less this stack's. The learned potential is poor for open 4f shells, so it melted Y in place of Sm, and only the DFT relaxation tells the two apart. There Sm is trivalent, with its 4f electrons held in the core, so their levels are left out of the gap.", "check_against_measurements": "This method missed its check: for six elements, differences between mean shifts were 0.32 V off, where 0.25 was allowed and predicting no change gives 0.44. That supports a large change's direction, and not its size. The other quantities are unchecked. No measured shift was compared for Sm. Measured with Sr alone, in other stacks: the most negative of five caps of unknown dose (Kirsch et al., Applied Physics Letters, 2008), whose shifts were 0.25 to 0.6 V in size (Sivasubramani et al., VLSI Symposium 2007).", "limits": "There is no silicon channel, gate metal or fixed charge, and the layer was put at the interface by hand. The potentials have no explicit long-range electrostatics. PET-MAD's energies favour large dipoles more than r²SCAN's do, so it probably exaggerates differences between layers. The slab's free faces can set its gap. The melt's height is fixed by an assumed volume for each oxide, which the added thickness mostly repeats.", "note": "This is one small glass. Its step scatters from glass to glass by 0.6 to 1.2 V, depending on the layer, so only the mean of many is a prediction. A state's shares are as our DFT code divides it among the atoms, and another division would give other shares.", "caution": "Some of these results are doubtful; see the notes after them.", "zero_of_the_shifts": "The blank only adds HfO₂ to HfO₂, which should shift nothing, yet its vacuum step lies 0.26 ± 0.05 V from that of the stack with no layer, for an unknown cause. So the zero of these shifts is unsure by about that much, and those from the blank were mostly more negative than the measured ones.", "threshold_shift_of_all_cells_V": {"mean": -0.923, "standard_error": 0.067, "cells": 128, "mean_from_the_stack_with_no_layer": -0.659}, "r2SCAN": {"vacuum_step_hafnia_less_silica_eV": -1.238, "slab_gap_eV": 4.132, "highest_filled_state_shares": {"O": 0.95, "Si": 0.03, "Hf": 0.0, "Sm": 0.0, "Sr": 0.02}, "lowest_empty_state_shares": {"O": 0.62, "Si": 0.09, "Hf": 0.06, "Sm": 0.02, "Sr": 0.21}, "threshold_shift_V": 0.231, "largest_force_left_eV_per_angstrom": 0.114, "dopants": {"Sm": {"effective_coordination_number": 6.09, "oxygen_bond_angstrom": 2.329, "share_of_its_oxygens_on_Si": 0.32, "share_of_its_oxygens_on_Hf": 0.76}, "Sr": {"effective_coordination_number": 5.56, "oxygen_bond_angstrom": 2.524, "share_of_its_oxygens_on_Si": 0.6, "share_of_its_oxygens_on_Hf": 0.5}}, "Si_O_Si_bridges": 41, "oxygens_on_one_Si": 14, "O_O_bonds": 0}, "structure_from_the_learned_potentials": {"cell_angstrom": [10.5, 10.5, 29.0], "elements": "O Si O Si O O O O O O Si O Si O O O O Si O Si O O O Si O O Si O O O O Si Si Si O O Si O Si O O O O O O O Si Si Si O Si O Si Si O Si O O O O Si O Si Si O O O O O O Si O O Hf O O Hf Hf Hf Hf O Hf O O Hf O Hf Hf Hf Hf O Hf O O O Hf O O Hf Hf O O O O O O O O O O O Hf Hf O O O O O Hf O Hf Hf O Hf Hf O O O Hf O O O O O O O Hf O O O O O O O Sm O O Sr Sm O O Sm O O O O Sm Sr Sr O O Sr", "tags": "011100111010010010100100011001100000111000110001110100000111101111111011211212222112122221111221122112222122121211212221211211122221121111121211111111111111111111", "positions_angstrom": [[3.092, 1.121, 7.709], [8.074, 9.335, 12.704], [5.25, 5.777, 10.059], [5.707, 9.408, 10.755], [2.183, 6.984, 5.918], [3.866, 6.94, 7.959], [1.66, 2.094, 9.987], [1.635, 8.494, 11.69], [0.977, 4.251, 11.796], [9.058, 6.115, 8.627], [2.78, 9.485, 10.973], [5.565, 9.463, 7.551], [1.804, 0.98, 8.675], [0.046, 6.682, 10.628], [3.583, 2.873, 5.895], [0.832, 9.074, 6.557], [8.885, 2.43, 10.634], [8.568, 6.41, 7.117], [2.12, 10.121, 9.612], [7.041, 9.083, 8.113], [3.903, 4.361, 8.192], [9.382, 8.466, 12.111], [1.005, 6.893, 8.23], [4.42, 4.039, 6.678], [9.868, 6.897, 6.228], [7.707, 8.707, 14.163], [5.45, 1.243, 15.169], [9.535, 0.22, 5.548], [8.294, 2.97, 8.178], [0.159, 1.772, 12.288], [4.224, 8.707, 10.63], [8.001, 0.454, 6.081], [0.483, 0.132, 6.283], [3.167, 1.306, 6.104], [6.786, 10.088, 5.343], [8.024, 4.979, 6.494], [1.107, 5.068, 13.212], [4.814, 7.777, 14.568], [6.1, 4.628, 10.942], [7.524, 7.674, 7.359], [7.779, 2.079, 5.903], [0.487, 0.898, 7.73], [6.815, 8.806, 9.656], [5.255, 3.33, 11.109], [7.997, 10.326, 7.61], [5.934, 3.531, 6.885], [3.774, 6.914, 6.314], [8.864, 3.658, 9.547], [1.367, 2.637, 11.557], [2.606, 2.54, 12.612], [7.532, 3.424, 6.826], [5.619, 10.211, 14.578], [3.947, 5.738, 9.065], [5.308, 9.598, 5.954], [4.627, 8.132, 5.603], [0.841, 7.464, 6.706], [4.285, 0.281, 5.536], [3.858, 1.418, 15.172], [5.62, 0.468, 10.753], [8.417, 0.396, 12.494], [9.022, 1.943, 12.185], [4.343, 5.45, 5.85], [0.77, 5.789, 9.417], [6.147, 8.659, 14.866], [7.565, 4.532, 10.157], [0.354, 6.576, 13.152], [0.361, 4.238, 14.383], [2.424, 5.631, 9.803], [8.371, 2.92, 13.282], [1.712, 0.873, 5.472], [0.305, 7.627, 11.898], [5.898, 2.293, 13.981], [4.031, 3.03, 21.65], [7.202, 8.309, 18.204], [5.838, 9.726, 18.704], [9.232, 8.276, 23.604], [1.6, 4.663, 18.174], [0.029, 3.025, 23.233], [2.617, 8.277, 22.132], [5.281, 3.025, 23.234], [6.752, 10.025, 21.842], [6.976, 1.081, 18.376], [3.352, 6.436, 17.734], [9.281, 6.524, 21.647], [9.716, 9.968, 19.503], [9.231, 1.278, 23.604], [0.028, 6.524, 23.232], [0.03, 10.024, 23.233], [7.866, 1.275, 22.129], [3.441, 6.227, 15.443], [3.275, 8.262, 19.831], [3.996, 2.988, 19.56], [2.625, 5.372, 13.718], [9.281, 10.024, 21.647], [3.983, 8.278, 23.608], [6.626, 4.233, 14.129], [0.287, 8.22, 19.721], [3.982, 4.782, 23.609], [2.616, 4.778, 22.133], [4.261, 6.334, 19.477], [6.613, 8.294, 16.334], [1.173, 4.776, 23.655], [3.982, 1.278, 23.607], [9.232, 4.777, 23.605], [1.504, 6.527, 21.844], [2.09, 7.743, 15.692], [9.282, 3.026, 21.646], [6.425, 8.274, 23.653], [8.135, 1.273, 20.046], [6.754, 3.025, 21.844], [2.806, 1.24, 20.037], [5.28, 10.024, 23.234], [1.447, 1.22, 17.853], [5.221, 4.45, 19.008], [6.424, 1.275, 23.655], [0.537, 6.369, 17.849], [1.503, 3.026, 21.845], [1.503, 10.027, 21.844], [7.867, 4.775, 22.129], [0.186, 4.73, 19.78], [2.616, 1.277, 22.133], [9.675, 6.509, 19.524], [8.235, 8.286, 20.002], [7.866, 8.276, 22.13], [4.078, 10.185, 19.499], [7.885, 4.704, 15.577], [6.002, 6.85, 18.813], [4.031, 10.027, 21.649], [5.28, 6.525, 23.233], [6.752, 6.525, 21.842], [4.032, 6.528, 21.649], [8.018, 2.871, 17.99], [8.319, 10.09, 17.993], [1.174, 8.276, 23.657], [2.811, 2.878, 17.965], [1.142, 1.495, 15.879], [9.456, 3.065, 19.489], [2.833, 4.79, 19.952], [8.144, 4.814, 19.895], [1.174, 1.275, 23.657], [8.488, 6.669, 17.819], [6.424, 4.774, 23.655], [5.312, 1.517, 19.41], [0.426, 9.953, 17.811], [2.376, 3.034, 14.954], [6.672, 8.857, 11.988], [0.199, 3.219, 17.746], [2.873, 9.729, 14.588], [7.046, 4.927, 17.897], [2.212, 4.786, 16.221], [6.332, 1.464, 16.468], [4.586, 1.668, 12.184], [3.009, 10.263, 17.81], [6.563, 5.292, 12.377], [3.146, 10.445, 12.2], [5.062, 4.872, 15.171], [1.807, 8.234, 17.943], [9.897, 6.357, 15.683], [8.014, 6.868, 10.541], [0.134, 1.331, 19.503], [10.414, 4.312, 9.438], [9.372, 2.621, 15.642]]}, "structure_after_r2SCAN": {"cell_angstrom": [10.5, 10.5, 29.0], "elements": "O Si O Si O O O O O O Si O Si O O O O Si O Si O O O Si O O Si O O O O Si Si Si O O Si O Si O O O O O O O Si Si Si O Si O Si Si O Si O O O O Si O Si Si O O O O O O Si O O Hf O O Hf Hf Hf Hf O Hf O O Hf O Hf Hf Hf Hf O Hf O O O Hf O O Hf Hf O O O O O O O O O O O Hf Hf O O O O O Hf O Hf Hf O Hf Hf O O O Hf O O O O O O O Hf O O O O O O O Sm O O Sr Sm O O Sm O O O O Sm Sr Sr O O Sr", "tags": "011100111010010010100100011001100000111000110001110100000111101111111011211212222112122221111221122112222122121211212221211211122221121111121211111111111111111111", "positions_angstrom": [[3.092, 1.121, 7.709], [8.307, 9.409, 12.612], [5.288, 5.797, 10.002], [5.844, 9.396, 10.733], [2.183, 6.984, 5.918], [3.866, 6.94, 7.959], [1.737, 2.096, 9.958], [1.804, 8.447, 11.555], [1.164, 4.274, 11.708], [9.058, 6.115, 8.627], [2.898, 9.491, 10.892], [5.565, 9.463, 7.551], [1.804, 0.98, 8.675], [0.099, 6.652, 10.596], [3.583, 2.873, 5.895], [0.832, 9.074, 6.557], [9.044, 2.442, 10.562], [8.568, 6.41, 7.117], [2.173, 10.105, 9.557], [7.041, 9.083, 8.113], [3.903, 4.361, 8.192], [9.593, 8.558, 11.972], [1.005, 6.893, 8.23], [4.42, 4.039, 6.678], [9.868, 6.897, 6.228], [8.098, 8.744, 14.076], [5.858, 1.234, 15.027], [9.535, 0.22, 5.548], [8.294, 2.97, 8.178], [0.347, 1.79, 12.262], [4.355, 8.716, 10.62], [8.001, 0.454, 6.081], [0.483, 0.132, 6.283], [3.167, 1.306, 6.104], [6.786, 10.088, 5.343], [8.024, 4.979, 6.494], [1.421, 5.142, 13.076], [5.398, 7.662, 14.375], [6.161, 4.663, 10.864], [7.524, 7.674, 7.359], [7.779, 2.079, 5.903], [0.487, 0.898, 7.73], [6.884, 8.724, 9.639], [5.326, 3.364, 11.025], [7.997, 10.326, 7.61], [5.934, 3.531, 6.885], [3.774, 6.914, 6.314], [8.929, 3.682, 9.495], [1.553, 2.658, 11.531], [2.8, 2.583, 12.57], [7.532, 3.424, 6.826], [6.024, 10.237, 14.371], [3.947, 5.738, 9.065], [5.308, 9.598, 5.954], [4.627, 8.132, 5.603], [0.841, 7.464, 6.706], [4.285, 0.281, 5.536], [4.264, 1.413, 14.997], [5.785, 0.448, 10.604], [8.602, 0.48, 12.444], [9.224, 2.005, 12.108], [4.343, 5.45, 5.85], [0.821, 5.774, 9.392], [6.546, 8.721, 14.752], [7.637, 4.527, 10.121], [0.579, 6.616, 13.057], [0.78, 4.337, 14.312], [2.455, 5.648, 9.804], [8.647, 3.063, 13.165], [1.712, 0.873, 5.472], [0.461, 7.642, 11.796], [6.285, 2.328, 13.872], [4.696, 3.259, 21.441], [7.792, 8.521, 18.023], [6.492, 9.947, 18.644], [9.897, 8.506, 23.396], [2.12, 4.834, 18.046], [0.694, 3.254, 23.024], [3.282, 8.507, 21.923], [5.946, 3.255, 23.026], [7.417, 10.255, 21.634], [7.569, 1.261, 18.164], [4.132, 6.785, 17.385], [9.946, 6.754, 21.438], [10.31, 10.195, 19.297], [9.896, 1.508, 23.396], [0.693, 6.754, 23.024], [0.695, 10.254, 23.025], [8.531, 1.505, 21.92], [3.874, 6.504, 15.212], [3.912, 8.496, 19.633], [4.584, 3.226, 19.332], [2.935, 5.543, 13.503], [9.946, 10.254, 21.438], [4.648, 8.508, 23.399], [6.898, 4.279, 13.993], [0.899, 8.482, 19.547], [4.647, 5.012, 23.4], [3.281, 5.008, 21.924], [4.872, 6.589, 19.223], [6.908, 8.494, 16.274], [1.838, 5.005, 23.446], [4.647, 1.508, 23.398], [9.897, 5.007, 23.397], [2.168, 6.757, 21.635], [2.494, 7.986, 15.418], [9.947, 3.255, 21.438], [7.09, 8.504, 23.444], [8.753, 1.477, 19.832], [7.419, 3.254, 21.635], [3.419, 1.503, 19.826], [5.945, 10.254, 23.025], [2.029, 1.454, 17.69], [5.75, 4.698, 18.738], [7.089, 1.505, 23.447], [1.156, 6.596, 17.786], [2.168, 3.255, 21.637], [2.168, 10.257, 21.636], [8.532, 5.005, 21.92], [0.769, 4.926, 19.631], [3.28, 1.506, 21.924], [10.274, 6.75, 19.343], [8.876, 8.513, 19.798], [8.531, 8.506, 21.921], [4.706, 10.437, 19.309], [8.171, 4.83, 15.368], [6.675, 7.074, 18.796], [4.696, 10.256, 21.44], [5.944, 6.754, 23.024], [7.417, 6.755, 21.633], [4.697, 6.758, 21.44], [8.605, 3.025, 17.755], [8.918, 10.278, 17.758], [1.839, 8.505, 23.448], [3.402, 3.139, 17.688], [1.644, 1.681, 15.723], [10.023, 3.268, 19.295], [3.434, 5.038, 19.729], [8.764, 5.017, 19.684], [1.839, 1.504, 23.448], [9.114, 6.932, 17.587], [7.089, 5.004, 23.446], [5.906, 1.778, 19.16], [1.0, 10.212, 17.576], [3.043, 3.373, 14.896], [6.872, 8.932, 11.964], [0.751, 3.418, 17.575], [2.57, 10.259, 14.47], [7.613, 5.142, 17.643], [2.532, 5.201, 16.096], [6.778, 1.466, 16.3], [4.823, 1.627, 12.167], [3.62, 10.547, 17.644], [6.674, 5.352, 12.271], [3.2, 10.488, 12.099], [5.187, 4.732, 14.965], [2.436, 8.486, 17.76], [10.659, 6.489, 15.587], [8.115, 6.857, 10.595], [0.75, 1.55, 19.332], [10.482, 4.314, 9.353], [9.854, 2.771, 15.441]]}, "notes_on_the_results": {"known_limit": "Where our DFT code holds a lanthanide's 4f shell in the core, it uses pslibrary's PAW files with an added f projector. That projector was set by agreement with VASP, so a repeat in VASP isn't wholly independent. "}, "run_times": ["melt and quench of 2 cells with the learned potential PET-MAD, 64 runs (162 atoms): 2,085 to 5,682 s each on 4 vCPUs (AMD EPYC, Intel Xeon).", "r²SCAN relaxation in our DFT code, 128 runs (162 atoms): 158 to 825 s each on 16 vCPUs (AMD EPYC, Intel Xeon).", "HSE06 single point in our DFT code, 4 runs (162 atoms): 717 to 1,024 s each on 16 vCPUs (Intel Xeon)."]}